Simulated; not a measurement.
{"material": "amorphous Co₆₁Ti₁₈Zr₁₁Hf₁₀", "nominal_atomic_percent": {"Co": 61.0, "Hf": 10.0, "Ti": 18.0, "Zr": 11.0}, "how_its_cells_were_made": "The learned potential PET-OMat-S 1.0 cooled 4 melts of about 100 atoms (starting temperature 1900 to 2100 K) at 15 to 17 K/ps, with its pressure corrected to DFT's, to 45% of their starting temperature, and then to 300 K in a few ps. VASP, in r²SCAN at one k-point, with collinear spin from a ferromagnetic start, then relaxed each glass's atoms and volume at 0 K. So fast a quench leaves more disorder than a real glass has, and the composition may really crystallise or unmix.", "cell": "Number 1 of 4. One cell's values scatter about the glass's.", "atoms_in_the_cell": {"Co": 60, "Hf": 10, "Ti": 18, "Zr": 11}, "structure": {"method": "A learned potential's quench, relaxed in r²SCAN by VASP.", "cubic_cell_side_angstrom": 11.149, "positions_angstrom": {"Co": [[4.82, 0.1, 0.88], [7.22, 3.02, 9.99], [6.98, 3.99, 5.03], [1.48, 5.23, 7.95], [3.13, 8.19, 9.65], [1.2, 2.36, 2.56], [5.65, 8.67, 7.66], [3.19, 9.2, 0.94], [9.98, 8.92, 1.67], [1.54, 8.66, 5.69], [11.05, 8.02, 3.97], [3.03, 2.47, 3.97], [9.02, 3.36, 8.52], [5.29, 10.27, 5.47], [7.52, 11.04, 6.54], [8.87, 0.71, 1.73], [7.4, 7.22, 1.67], [7.74, 9.48, 8.28], [10.28, 10.18, 3.62], [6.12, 1.67, 5.24], [9.05, 10.26, 10.55], [4.83, 6.14, 2.48], [0.81, 6.9, 1.64], [8.24, 7.32, 7.62], [1.26, 1.89, 10.8], [10.2, 0.21, 5.82], [5.49, 2.54, 0.47], [0.66, 5.01, 3.26], [2.78, 11.09, 2.34], [10.18, 1.38, 3.77], [8.91, 7.03, 5.29], [2.89, 4.44, 2.8], [0.93, 6.53, 10.08], [0.44, 10.85, 9.71], [1.42, 9.19, 2.6], [10.1, 7.34, 11.13], [3.2, 9.58, 4.37], [5.02, 4.01, 9.76], [7.74, 4.64, 2.43], [0.07, 3.89, 9.37], [8.44, 8.53, 3.51], [3.9, 4.39, 0.64], [7.06, 0.76, 11.1], [10.8, 4.02, 6.96], [3.81, 4.59, 7.58], [7.4, 5.22, 9.05], [5.35, 7.76, 0.32], [2.12, 4.66, 5.64], [5.39, 0.52, 7.45], [1.19, 7.87, 8.07], [6.23, 6.19, 6.65], [7.97, 2.45, 3.49], [3.0, 5.54, 9.79], [7.74, 2.75, 1.11], [9.41, 4.3, 4.42], [4.75, 7.76, 5.19], [0.71, 10.15, 7.42], [2.71, 0.88, 8.57], [6.42, 1.02, 2.25], [9.6, 11.12, 8.07]], "Hf": [[9.65, 6.32, 2.69], [6.15, 3.42, 7.49], [5.24, 6.57, 9.01], [5.47, 3.41, 2.84], [1.11, 4.4, 0.62], [0.39, 1.69, 7.81], [4.49, 4.84, 5.17], [0.25, 0.2, 1.48], [5.4, 9.8, 9.99], [6.82, 6.34, 4.04]], "Ti": [[3.13, 6.87, 6.87], [0.51, 3.09, 4.84], [7.01, 8.62, 5.77], [7.49, 0.8, 8.79], [10.16, 6.06, 8.66], [6.17, 5.35, 0.51], [8.46, 5.04, 6.65], [0.9, 8.81, 11.09], [4.85, 1.51, 9.56], [10.19, 8.85, 8.92], [2.61, 3.25, 9.35], [3.17, 2.09, 1.27], [7.57, 9.86, 1.24], [10.06, 3.13, 2.22], [3.14, 6.76, 0.77], [9.89, 9.11, 6.03], [2.67, 10.97, 10.65], [4.53, 0.6, 3.73]], "Zr": [[3.38, 9.86, 7.32], [2.6, 6.97, 3.76], [1.4, 0.19, 4.67], [7.76, 7.64, 10.26], [0.11, 6.16, 5.72], [7.75, 10.98, 4.1], [8.8, 2.19, 6.08], [9.09, 4.82, 11.05], [9.77, 1.74, 10.49], [3.48, 2.1, 6.48], [5.27, 8.86, 2.77]]}}, "density": {"method": "The volume that VASP's r²SCAN gave after the learned potential's quench.", "known_error": "Against 31 measured amorphous metals it was 3% high on average, and its root-mean-square error in a change was 9%.", "g_per_cm3": 8.61}}